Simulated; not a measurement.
{"subject": "Diffusion of one Ru adatom on bare anatase TiO₂(101)", "series": ["Adatoms on bare anatase TiO₂(101), in which the adatom changes", "Ru adatoms on bare faces of compounds and semiconductors, in which the substrate changes"], "substrate": "The cell has Ti₄₈O₉₆ and one adatom, in 11.33 × 10.25 Å at 90°, and is 28.3 Å high. The slab was cut from the bulk crystal, with 4 corrugated layers, of which the lowest is held. Its back is bare. Its lattice constants are r²SCAN+rVV10's. The clean slab was relaxed in each semilocal method, also from one random shake, which found nothing lower by over 0.02 eV.", "method": {"r²SCAN+rVV10": "Plane-wave PAW in the DFT code, with a cutoff of 570 eV (the middle of a smooth one), 2 × 2 k-points shifted off Γ, Gaussian smearing of 0.01 eV extrapolated to zero, and a dipole correction. Spin is collinear, with a free moment. Each site and saddle is converged to 0.03 eV/Å on DFT's own forces, and each saddle's DFT curvature along its path is negative or nearly zero, unless a doubt says otherwise. Forces had an SCF tolerance of 1e-6 eV an atom, which is looser than the default. Each energy had the default, and the program's search for lower electronic states.", "rev-vdW-DF2": "Converged in the same way in the same cell, with a cutoff of 510 eV. r²SCAN+rVV10's points didn't give its barriers, so it had a search of its own, from those paths.", "PBEsol": "Converged in the same way in the same cell, with a cutoff of 510 eV. r²SCAN+rVV10's points didn't give its barriers, so it had a search of its own, from those paths.", "HSE06+D3(BJ)": "Single points on r²SCAN+rVV10's structures, at 510 eV, with the search for lower electronic states. D3 has its published weights, under which its coefficients can jump along a path, so the barriers are HSE06's without it. Only each route's highest saddle was repeated.", "search": "The learned potential PET-MAD-S v1.6.0 and then PET-OMat-S v1.0.0, corrected to this case's 192 r²SCAN+rVV10 points, proposed the structures. From 14 unlike places it found 10 sites and traced 44 paths between sites. Exchange with the surface's atoms isn't covered. Every energy here is DFT's, but which sites a saddle joins, and the stability of each point in other directions, rest on that corrected potential. Routes that stop at a minimum beneath the surface weren't sought.", "left_out": "The energies have no zero-point or thermal part, and no spin–orbit coupling. The cell is neutral, and the surface has no defects but those named."}, "known_errors": ["Against 87 measured barriers on flat faces, mostly of metals, r²SCAN+rVV10's median error is 26% (0.08 eV), more often too high than too low, which misses our mark of 20%. Between cases that share an adatom or a substrate and differ by over 0.1 eV, it has the right order in 169 of 186 pairs, with a mean error of 47% of the mean difference. The measurements have errors too, and those of different laboratories sometimes differ severalfold. Only 9 of them aren't on metals (Ge(001), Si(001), TiO2(110), graphene), and there the median error is 31% (0.09 eV), or 26% in PBEsol.", "Against 26 measured adsorption energies of metal atoms, nearly all on metals, r²SCAN+rVV10's median error is 26% (0.53 eV; always guessing the measured median gives 15%), and it binds too strongly in 21. That misses our mark of 10%.", "A harder search from other starts, begun on another potential, was made for 19 random cases of this sort (4 slower ones, on the less symmetric faces above all, had not ended, and may do worse). It changed 1 of 18 barriers by over 0.03 eV (+0.12 eV), and 3 more had a value in only one of the searches. Rearranged structures are only met by chance, and it met one over 0.1 eV below the usual search's lowest in 4 of those cases. In one its lowest site was 0.1 eV (3%) lower.", "Thicker or wider slabs of this sort weren't tried with an adatom."], "meanings": "An adsorption energy is from the clean slab and the free atom, and is negative where the atom binds. A barrier for hopping is the highest saddle on the lowest route that was found from the adatom's lowest site to a copy of it, less that site's energy. A structure counts as rearranged, and not as a site, if an atom of the slab has left its place, or if the adatom lies over 2 Å below where it would touch the slab from above (by covalent radii).", "doubts": ["Some of these results are doubtful; see the notes after them."], "energies_eV": {"barrier for hopping, in the easiest direction": {"rev-vdW-DF2": 1.417, "PBEsol": 1.735}, "barrier for hopping, in any other direction": {"rev-vdW-DF2": 1.865, "PBEsol": 2.29}, "adsorption energy": {"r²SCAN+rVV10": -3.1, "rev-vdW-DF2": -3.745, "PBEsol": -4.466, "HSE06+D3(BJ)": -2.511}}, "not_found": ["r²SCAN+rVV10 has no barrier for hopping in the easiest direction, as it didn't converge on the starting site.", "r²SCAN+rVV10 has no barrier for hopping in any other direction, as it didn't converge on the starting site."], "agreement_between_methods": ["The barrier for hopping spans 0.318 eV among these 2 methods, or 20% of their mean size.", "The adsorption energy spans 1.955 eV among these 4 methods, or 57% of their mean size.", "They agree on the sign of each energy that more than one of them gives."], "rates_per_second": {"about": "At 25, 100, 250 and 400 °C, for crossing one copy of that saddle from the site that its barrier counts from, by transition-state theory with no tunnelling or recrossing. The prefactors haven't been checked against measurements, and an error of 0.1 eV in a barrier changes a rate 49-fold at 25 °C and 5.6-fold at 400 °C.", "hopping, in the easiest direction": {"prefactor": "6.2e12, 7.8e12, 1.1e13, 1.4e13 (assumed to be kT/h, so these rates may be tenfold off or more)", "rev-vdW-DF2": "6.9e-12, 5.7e-7, 2.4e-1, 3.5e2", "PBEsol": "2.9e-17, 2.9e-11, 2.1e-4, 1.4e0", "fastest_over_slowest": "2.4e5, 2.0e4, 1.2e3, 2.4e2"}, "hopping, in any other direction": {"prefactor": "6.2e12, 7.8e12, 1.1e13, 1.4e13 (assumed to be kT/h, so these rates may be tenfold off or more)", "rev-vdW-DF2": "1.9e-19, 5.0e-13, 1.2e-5, 1.5e-1", "PBEsol": "1.2e-26, 9.2e-19, 9.5e-10, 1.0e-4", "fastest_over_slowest": "1.5e7, 5.5e5, 1.2e4, 1.5e3"}}, "sites_and_saddles_in_r²SCAN+rVV10": {"lowest site": {"nearest_neighbours_A": "2 O at 2.02, 1 O at 2.04, 1 O at 2.19, 1 Ti at 2.58, 1 Ti at 2.59, 2 Ti at 2.66", "height_over_the_clean_slab's_outermost_atom_A": -0.1, "most_displaced_atom_of_the_slab": "O, by 0.32 Å", "adatom's_Bader_charge_e": 0.61, "adatom's_Hirshfeld_moment_muB": 0.0, "highest_filled_and_lowest_empty_level_at_the_sampled_k_points_from_the_vacuum_eV": {"r²SCAN+rVV10": [-5.28, -4.79], "HSE06+D3(BJ)": [-5.78, -4.41]}, "atoms_around_the_adatom_A": "Ru 0.00 0.00 0.00; O -2.01 0.04 0.16; O 2.01 0.04 0.15; O 0.00 1.69 -1.14; O 0.00 -2.17 -0.26; Ti -1.86 -1.59 -0.82; Ti 1.87 -1.59 -0.82; Ti -1.91 1.24 -1.37; Ti 1.92 1.24 -1.37; O -1.98 -0.65 -2.33; O 1.98 -0.65 -2.33; O -1.91 3.07 -0.55; O 1.91 3.07 -0.55; Ti 0.00 3.62 -0.71; Ti 0.00 -3.91 -1.26; O -1.84 1.64 -3.33; O 1.85 1.64 -3.33; O -1.87 -3.51 -1.34; O 1.88 -3.51 -1.34"}}, "in_the_other_searches": {"rev-vdW-DF2": {"lowest site": {"nearest_neighbours_A": "2 O at 2.02, 1 O at 2.06, 1 O at 2.20, 2 Ti at 2.60, 2 Ti at 2.66", "size_of_the_adatom's_moment_muB": 0.0}, "saddle of the easiest hop": {"nearest_neighbours_A": "1 O at 2.09, 1 O at 2.23, 1 O at 2.25, 1 Ti at 2.49, 1 Ti at 2.56", "size_of_the_adatom's_moment_muB": 1.81}}, "PBEsol": {"lowest site": {"nearest_neighbours_A": "1 O at 1.99, 2 O at 2.00, 1 O at 2.10, 2 Ti at 2.57, 2 Ti at 2.66", "size_of_the_adatom's_moment_muB": 0.0}, "saddle of the easiest hop": {"nearest_neighbours_A": "1 O at 2.06, 1 O at 2.18, 1 O at 2.23, 1 Ti at 2.45, 1 Ti at 2.55", "size_of_the_adatom's_moment_muB": 1.76}}}, "clean_surface": {"band_edges_on_a_Γ_centred_2x2_mesh_from_the_vacuum_eV": {"r²SCAN+rVV10": [-7.74, -4.99], "HSE06+D3(BJ)": [-8.47, -4.58]}, "the_same_at_the_k_points_of_the_adatom's_runs,_which_can_miss_the_edges": {"r²SCAN+rVV10": [-7.77, -4.86], "HSE06+D3(BJ)": [-8.5, -4.44]}}, "free_atom": {"moment_muB": {"r²SCAN+rVV10": 4.0, "rev-vdW-DF2": 4.0, "PBEsol": 4.0, "HSE06+D3(BJ)": 4.0}}, "notes_on_the_results": {"doubts": ["The search in r²SCAN+rVV10 and rev-vdW-DF2 ended with a site or path that DFT hadn't converged and that might change a barrier.", "At the lowest site the atom lies within the top layers, with six or more of their atoms around it, so it is no ordinary adatom.", "In rev-vdW-DF2 and PBEsol the spin differs between a site and its saddle. The barrier assumes that it changes freely, and a crossing of the two states elsewhere on the path could lie higher."]}, "run_times": ["r²SCAN+rVV10 relaxation of a clean slab (144 atoms): 575 s on 16 vCPUs (Intel Xeon).", "search for sites and paths on the learned potential PET-MAD-S v1.6.0 (145 atoms): 1,064 s on 16 vCPUs (AMD EPYC).", "r²SCAN+rVV10 single points that steer the search in the DFT code, 18 runs (145 atoms): 340 to 1,411 s each on 16 vCPUs (AMD EPYC, AMD EPYC 9755, Intel Xeon).", "search for sites and paths on the learned potential PET-OMat-S v1.0.0, corrected to the DFT points so far, 23 runs (145 atoms): 1,141 to 20,410 s each on 16 vCPUs (AMD EPYC, Intel Xeon).", "r²SCAN+rVV10 points that settle a minimum, and its search for lower states, in the DFT code, 4 runs (145 atoms): 1,299 to 3,599 s each on 16 vCPUs (AMD EPYC, Intel Xeon).", "r²SCAN+rVV10 points that settle a saddle, and its search for lower states, in the DFT code, 20 runs (145 atoms): 537 to 6,575 s each on 16 vCPUs (AMD EPYC, AMD EPYC 9R45, Intel Xeon, Intel Xeon Platinum 8259CL).", "r²SCAN+rVV10 single point of a clean slab, with the search for lower states, in the DFT code (144 atoms): 631 s on 16 vCPUs (Intel Xeon).", "r²SCAN+rVV10 states of a free atom in the DFT code (1 atoms): 60 s on 8 vCPUs (AMD EPYC).", "r²SCAN+rVV10 single point of a clean slab, for its band edges, in the DFT code (144 atoms): 10 s on one H200.", "rev-vdW-DF2 relaxation of a clean slab, 2 runs (144 atoms): 95 to 493 s each on 16 vCPUs (AMD EPYC 9755, Intel Xeon).", "rev-vdW-DF2 single point of a clean slab, with the search for lower states, in the DFT code (144 atoms): 409 s on 16 vCPUs (Intel Xeon).", "rev-vdW-DF2 states of a free atom in the DFT code (1 atoms): 30 s on 8 vCPUs (AMD EPYC).", "rev-vdW-DF2 points that settle a minimum, and its search for lower states, in the DFT code, 2 runs (145 atoms): 508 to 739 s each on 16 vCPUs (AMD EPYC, Intel Xeon 6975P-C).", "rev-vdW-DF2 single points that steer the search in the DFT code, 9 runs (145 atoms): 314 to 751 s each on 16 vCPUs (AMD EPYC, AMD EPYC 9755, Intel Xeon, Intel Xeon 6975P-C, Intel Xeon Platinum 8488C).", "rev-vdW-DF2 points that settle a saddle, and its search for lower states, in the DFT code, 11 runs (145 atoms): 691 to 1,642 s each on 16 vCPUs (AMD EPYC 9755, Intel Xeon 6975P-C, Intel Xeon Platinum 8259CL).", "PBEsol relaxation of a clean slab, 2 runs (144 atoms): 51 to 389 s each on 16 vCPUs (AMD EPYC 9755).", "PBEsol single point of a clean slab, with the search for lower states, in the DFT code (144 atoms): 182 s on 16 vCPUs (Intel Xeon 6975P-C).", "PBEsol states of a free atom in the DFT code (1 atoms): 14 s on 8 vCPUs (AMD EPYC).", "PBEsol points that settle a minimum, and its search for lower states, in the DFT code (145 atoms): 634 s on 16 vCPUs (AMD EPYC).", "PBEsol single points that steer the search in the DFT code, 9 runs (145 atoms): 410 to 928 s each on 16 vCPUs (AMD EPYC 9755, Intel Xeon 6975P-C).", "PBEsol points that settle a saddle, and its search for lower states, in the DFT code, 4 runs (145 atoms): 663 to 957 s each on 16 vCPUs (AMD EPYC 9755, Intel Xeon 6975P-C).", "HSE06+D3(BJ) single point of a clean slab, with the search for lower states, in the DFT code (144 atoms): 79 s on one H100.", "HSE06+D3(BJ) states of a free atom in the DFT code (1 atoms): 48 s on 8 vCPUs (AMD EPYC).", "HSE06+D3(BJ) single point of a clean slab, for its band edges, in the DFT code (144 atoms): 15 s on one H100.", "HSE06+D3(BJ) single points, with the search for lower states, in the DFT code (145 atoms): 80 s on one H100."]}